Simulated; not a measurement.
{"property": "capture of carriers at a defect's level", "host": "monoclinic HfO₂", "formula": "HfO2", "space_group": "P2_1/c", "defect": "an interstitial B", "symbol": "B_i", "level": "(-2/-3)", "method": "Every value is calculated by DFT, and not measured, in our plane-wave PAW DFT code. Each is under its method's name: the screened hybrid HSE06; DD-r²SCAN, which is r²SCAN with a share of 1/ε∞ = 0.22 of unscreened exact exchange; the middle-range hybrid HISS; or plain r²SCAN, whose gap is too narrow. The cell has 144 sites, on r²SCAN's lattice, with one mean-value k-point and smooth cutoffs centred on 510 eV (HSE06 and HISS) and 540 eV (DD-r²SCAN and r²SCAN). Each charge's start came from a search of many sites, shapes and spins in r²SCAN and HSE06. HSE06 relaxed those starts. To find two states that a downhill path joins, one charge's structure is then given the other charge and relaxed. Each method relaxed both states at those spins, and followed each along the line through the minima, with closed shells kept unpolarised. Lower electronic states were searched for at both minima's structures, and not at the other points. The points take a looser SCF tolerance than the default, which moved a test's energy by under 0.2 meV. Where the carrier leaves its orbital on the defect, the difference of the two curves is extended as a straight line. Levels have Kumagai and Oba's correction (Phys. Rev. B 89, 195205), and count from that method's own band edges. The ions beyond the cell are added, as a second vibration that a point charge displaces, to the relaxation energies, Huang–Rhys factors, light, barriers and cross-sections. Cross-sections follow Alkauskas, Yan and Van de Walle (Phys. Rev. B 90, 075202), on each method's anharmonic curves. All take HSE06's electron–phonon coupling with the bands within 26 meV of the edge, uncorrected for the cell's charge, and a point charge's Sommerfeld factor at HSE06's harmonic mean mass. That analysis is by our own code. There is no spin–orbit coupling, dispersion term, vibrational entropy or narrowing of the gap by vibrations.", "lab_check": {"result": "This kind missed most of the marks that were set before it was compared with measurements. Only its levels passed. The figures are HSE06's, mostly for Si, Ge and GaN, and no gate oxide or silicon nitride was checked.", "levels": "Passed in HSE06 and DD-r²SCAN, and missed in the other two. 55 of 57 were found, and missed by 0.13 eV on average (10% of the gap), and by up to 0.67. DD-r²SCAN's missed by 0.13, HISS's by 0.18 and r²SCAN's by 0.28. Differences within a host missed by 0.14 eV, which is 90% of their mean size, though those over 0.2 eV had the right sign in 93% of pairs. The only three in oxides (Ga₂O₃ and ZnO) were all about 0.4 eV too shallow (34 to 71% of their depth). HSE06's gaps of GaN and AlN are 8% too narrow, and the other hybrids' 5 to 16% too wide. Oxides' gaps may be further off.", "relaxation_energies": "Missed. 20 were too large by 0.17 eV on average (53% of the measured mean), as an offset and not a factor, and the other hybrids' were larger still. In GaN about 0.07 eV of that comes from how the measured ones are defined. Changes within a host were good to 28%, and those over 0.1 eV had the right sign in 96% of pairs. Ten phonon energies were 37% too low, largely as they leave out the ions beyond the cell.", "light": "Missed. All 16 energies were too low, by 0.45 eV on average (17%; DD-r²SCAN's missed by 12% and HISS's by 11%) and by up to 1.3 in ZnO, though changes over 0.2 eV within a host all had the right sign. Ten widths in GaN were within 11% on average, but their order was unreliable.", "cross_sections": "Missed badly. 30 of 44 got a value. The 16 that release under three times their relaxation energy were off by a median factor of 10, and by up to 10⁵. The other 14 were off by a median factor of about 6,000, and by up to 10¹⁰ or more, nearly all too low, as were all 7 at attractive centres.", "barriers": "Missed. The cross-sections' own had a value for only 11, which missed by 0.02 eV on average, or as much as their size. Of the 16 classical barriers on the curves, 8 were under 0.1 eV, and the rest were 0.12 to 2.3 eV. So a high barrier or a small cross-section here doesn't show that the real capture is slow."}, "known_error": "A random sample, of 69 levels of 25 defects, was repeated in HSE06 in a cell about twice as large, at one k-point. In gaps over 2 eV the levels moved by 0.3% of the gap on average, the relaxation energies by 1.5% of their mean and the barriers by 5% of theirs. In narrower gaps those were 1.3%, 7% and 27%, the last mostly in a few cases. Cross-sections typically moved under twofold, but at worst by over 10⁵ (in Ge). By the later, fuller set of those repeats, about one in nine distances between the minima, and one in seven Huang–Rhys factors, moved by 10% or more. Searching 26 crossings in all coordinates changed their barriers by about 20% of their mean, and lowered 5 by over 0.1 eV. In a small cell, VASP's HSE06 repeated 172 sums of the two relaxation energies to 0.3% of their mean in the wider gaps, and to 0.5% in the narrower. In one more it ended in another electronic state, and was 55% higher. A barrier that rests on an extended curve is rough. Searching 47 defects again, with three times the random moves, found a state that was over 0.1 eV lower at 5 of their 154 stable charges (3%), all in oxides.", "definitions": "Q is the mass-weighted distance along the straight line from the higher charge's minimum (x = 0) to the lower's (x = 1). A charge's relaxation energy is its energy at the other's structure above its own minimum. Its phonon energy is from the cell's curvature along Q about that minimum, and its Huang–Rhys factor counts the phonons in its relaxation. A barrier on the curves is the least classical energy at which the two states meet, with the carrier at its band's edge. Tunnelling or a crossing off the line can make a real activation energy far lower, and a repulsive centre's field adds to it. Marcus's is (released − λ)²/4λ, for the mean relaxation energy λ, where the two are within twofold. A capture is inverted if it releases more than the final charge's relaxation energy. Light's energies are vertical ones, between the level and that band's edge. They're given where they lie in the gap and both charges keep the carrier on the defect, and don't show that it glows. A width is at half height, for a Gaussian. It takes one vibration along the line for all those in the cell, and so is narrower than they would give wherever soft and stiff ones both take part. A cross-section is for direct capture by many phonons alone, into one final structure, and is the coefficient over √(3kT/m), with the density-of-states mass. It leaves out capture through excited or hydrogen-like states, other vibrations, Auger capture and light, so a real one can be far larger. The carrier is taken to be in its band, though many oxides trap holes by themselves. A host's atom between the sites, with an empty site beside it, has sometimes just swung aside by about 1 Å, with its bonds whole. A small v is a vacancy.", "notes_with_values_in_HSE06_unless_they_name_another_method": ["In this host HSE06 traps a hole with no defect, about 0.11 eV from its band's edge. So a defect binds one only by as much as its level is deeper than that."], "band_gap_eV": {"HSE06": 5.72, "DD-r²SCAN": 6.58, "HISS": 6.58, "r²SCAN": 4.59}, "level_above_valence_band_eV": {"HSE06": 4.51, "DD-r²SCAN": 5.03, "HISS": 5.21, "r²SCAN": 3.75}, "distance_between_the_minima_u½Å": {"HSE06": 2.71, "DD-r²SCAN": 2.77, "HISS": 2.75, "r²SCAN": 2.65}, "longest_move_of_an_atom_Å": {"HSE06": 0.22, "DD-r²SCAN": 0.22, "HISS": 0.22, "r²SCAN": 0.21}, "part_of_each_relaxation_energy_from_ions_beyond_the_cell_eV": 0.28, "states": [{"charge": -2, "net_spin_μB": 1, "structure_in_HSE06": "One O lies between the sites, with 1 B at 1.36 Å, 4 Hf at 2.17 to 2.89 Å and 6 O at 2.45 to 2.74 Å. One B lies on a 4-fold site of O, with 1 O at 1.36 Å and 4 Hf at 2.14 to 2.28 Å. Those two atoms are 1.36 Å apart.", "relaxation_energy_eV": {"HSE06": 0.91, "DD-r²SCAN": 0.94, "HISS": 0.97, "r²SCAN": 0.87}, "phonon_energy_meV": {"HSE06": 26, "DD-r²SCAN": 26, "HISS": 27, "r²SCAN": 26}, "Huang_Rhys_factor": {"HSE06": 27.0, "DD-r²SCAN": 28.0, "HISS": 29.0, "r²SCAN": 26.0}}, {"charge": -3, "net_spin_μB": 0, "structure_in_HSE06": "One O lies between the sites, with 1 B at 1.41 Å, 4 Hf at 2.16 to 2.62 Å and 5 O at 2.40 to 2.66 Å. One B lies on a 4-fold site of O, with 1 O at 1.41 Å and 4 Hf at 2.08 to 2.21 Å. Those two atoms are 1.41 Å apart.", "relaxation_energy_eV": {"HSE06": 0.91, "DD-r²SCAN": 0.94, "HISS": 0.97, "r²SCAN": 0.85}, "phonon_energy_meV": {"HSE06": 28, "DD-r²SCAN": 28, "HISS": 29, "r²SCAN": 27}, "Huang_Rhys_factor": {"HSE06": 26.0, "DD-r²SCAN": 27.0, "HISS": 27.0, "r²SCAN": 24.0}}], "electron_capture": {"reaction": "B_i(-2) + e⁻ → B_i(-3)", "centre": "repulsive", "energy_released_eV": {"HSE06": 1.21, "DD-r²SCAN": 1.55, "HISS": 1.37, "r²SCAN": 0.84}, "barrier_on_the_curves_eV": {"HSE06": 0.03, "HISS": 0.04, "r²SCAN": 0.0}, "Marcus's_barrier_eV": {"HSE06": 0.02, "DD-r²SCAN": 0.1, "HISS": 0.04, "r²SCAN": 0.0}, "emitted_light_eV": {"HSE06": 0.3, "DD-r²SCAN": 0.61, "HISS": 0.4}, "its_width_at_0_K_eV": {"DD-r²SCAN": 0.47}, "absorbed_light_that_frees_the_carrier_eV": {"HSE06": 2.12, "DD-r²SCAN": 2.49, "HISS": 2.34, "r²SCAN": 1.7}, "doubts_on_the_cross_section": "With the coupling at B_i(-2) instead, HSE06 gives 6.3e-22 cm².", "direct_multiphonon_cross_section_at_300_K_cm²": {"HSE06": 3.4e-19, "DD-r²SCAN": 5.3e-20, "HISS": 2.2e-19, "r²SCAN": 5.9e-19}, "its_range_among_the_hybrids_in_decades": 0.8, "in_HSE06": {"coupling_eV_per_u½Å": 0.013, "coupling_taken_at": "B_i(-3)", "Sommerfeld_factor_at_300_K": 0.00016, "coefficient_at_300_K_cm³_per_s": 3.2e-12, "cross_section_cm²": {"150 K": 2e-20, "450 K": 1.3e-18}, "its_activation_energy_near_300_K_eV": 0.09}}, "hole_capture": {"reaction": "B_i(-3) + h⁺ → B_i(-2)", "centre": "attractive", "energy_released_eV": {"HSE06": 4.51, "DD-r²SCAN": 5.03, "HISS": 5.21, "r²SCAN": 3.75}, "barrier_rests_on_an_extended_curve_in": "HSE06, DD-r²SCAN, HISS and r²SCAN", "barrier_on_the_curves_eV": {"HSE06": "over 2.5", "DD-r²SCAN": "over 2.5", "HISS": "over 2.5", "r²SCAN": "over 2.5"}, "Marcus's_barrier_eV": {"HSE06": "over 2.5", "DD-r²SCAN": "over 2.5", "HISS": "over 2.5", "r²SCAN": 2.43}, "emitted_light_eV": {"HSE06": 3.6, "DD-r²SCAN": 4.09, "HISS": 4.24, "r²SCAN": 2.88}, "its_width_at_0_K_eV": {"HSE06": 0.47, "DD-r²SCAN": 0.48, "HISS": 0.48, "r²SCAN": 0.46}, "absorbed_light_that_frees_the_carrier_eV": {"HSE06": 5.42, "DD-r²SCAN": 5.97, "HISS": 6.17}, "doubts_on_the_cross_section": "In HSE06 the capture releases over three times its relaxation energy, where one vibration gives far too little, and other routes usually take over. An attractive centre often captures much faster through its hydrogen-like states.", "direct_multiphonon_cross_section_at_300_K_cm²": {"HSE06": "under 1e-24", "DD-r²SCAN": "under 1e-24", "HISS": "under 1e-24", "r²SCAN": "under 1e-24"}, "in_HSE06": {"coupling_eV_per_u½Å": 0.012, "coupling_taken_at": "B_i(-2)", "Sommerfeld_factor_at_300_K": 45.0}}, "agreement_between_methods": {"the_level_lies": {"in the gap's upper half": "HSE06, DD-r²SCAN, HISS and r²SCAN"}, "the_lower_barrier_on_the_curves_is": {"the electron's": "HSE06, DD-r²SCAN, HISS and r²SCAN"}, "the_electron's_capture_is": {"inverted": "HSE06, DD-r²SCAN and HISS", "not inverted": "r²SCAN"}, "the_hole's_capture_is": {"inverted": "HSE06, DD-r²SCAN, HISS and r²SCAN"}, "range_of_λ_among_the_hybrids_as_percent_of_its_mean": 6}, "atoms_in_HSE06": {"orbital_that_takes_the_carrier": "By Löwdin's projections at x = 0.5 and one k-point, which can make like atoms differ, it has 31% on B1 (mostly p), 16% on Hf4 (mostly d), 11% on Hf1 (mostly d), 8% on Hf2 (mostly d), 7% on O1 (mostly p) and 6% on Hf3 (mostly d), and 2% on the half of the atoms that is furthest from the defect.", "bonds_and_near_distances_that_change_most_Å_from_-2_to_-3": ["O1–Hf5 2.887 → 2.621", "Hf3–O1 2.403 → 2.561", "O1–Hf4 2.392 → 2.240", "Hf2–O3 2.380 → 2.474", "Hf1–O11 2.188 → 2.270", "Hf1–O12 2.118 → 2.191"], "columns": "atom | place at x = 0, in Å from the defect's middle | move to x = 1, in Å | moments at x = 0 and 1, in μB | Bader charges likewise", "nearest_atoms": ["O1 | 0.48 0.40 -0.28 | -0.06 0.20 -0.09 | 0.11 0.00 | -1.51 -1.49", "B1 | -0.48 -0.40 0.28 | 0.04 0.04 -0.04 | 0.28 0.00 | -0.38 -0.74", "Hf1 | -2.08 -1.46 1.22 | 0.06 0.06 -0.09 | 0.08 0.00 | 2.55 2.46", "Hf2 | 0.12 1.15 1.72 | -0.01 -0.05 -0.01 | 0.08 0.00 | 2.55 2.50", "Hf3 | 0.61 -1.89 -1.01 | -0.03 0.00 0.03 | 0.05 0.00 | 2.59 2.56", "Hf4 | -1.64 0.68 -1.36 | 0.04 -0.01 0.03 | 0.19 0.00 | 2.60 2.52", "O2 | -0.07 -0.48 -2.50 | 0.04 -0.02 -0.03 | 0.01 0.00 | -1.40 -1.40", "O3 | -1.10 2.30 0.03 | -0.07 0.06 -0.01 | 0.01 0.00 | -1.40 -1.39", "O4 | 2.50 -1.02 -0.79 | -0.06 0.05 0.04 | 0.00 0.00 | -1.36 -1.36", "O5 | 1.88 1.88 -1.78 | 0.04 0.04 -0.04 | 0.00 0.00 | -1.35 -1.35", "O6 | -2.94 -0.78 -0.64 | -0.06 0.04 -0.01 | 0.04 0.00 | -1.36 -1.36", "O7 | 1.87 0.00 1.98 | 0.02 0.00 0.00 | 0.01 0.00 | -1.37 -1.37", "O8 | 1.29 2.69 0.98 | -0.01 0.00 0.02 | 0.01 0.00 | -1.36 -1.36", "O9 | -0.98 -0.44 2.99 | 0.00 0.02 0.02 | 0.03 0.00 | -1.40 -1.40", "Hf5 | 0.57 3.21 -0.92 | -0.01 -0.06 0.02 | 0.01 0.00 | 2.77 2.76", "O10 | 1.35 -2.60 0.91 | 0.07 -0.09 -0.02 | 0.02 0.00 | -1.36 -1.36", "O11 | -1.42 -2.97 2.66 | 0.02 0.00 -0.01 | 0.00 0.00 | -1.41 -1.42", "O12 | -3.84 -2.60 0.93 | 0.01 -0.01 -0.01 | 0.00 0.00 | -1.36 -1.36"]}, "curves_in_HSE06": {"columns": "x | Q in u½Å | the cell's energy in eV above its own minimum, of B_i(-2) | of B_i(-3). Brackets mark a point that the curve leaves out, as one charge's electrons are changing their state there or before it, and a dash one that wasn't obtained.", "points": ["-2.14 | -5.81 | 2.602 | –", "-1.56 | -4.23 | 1.395 | (3.275)", "-1.01 | -2.74 | 0.593 | 2.251", "-0.48 | -1.30 | 0.136 | 1.306", "0.00 | 0.00 | 0.000 | 0.627", "0.25 | 0.68 | 0.038 | 0.361", "0.50 | 1.35 | 0.154 | 0.164", "0.75 | 2.03 | 0.350 | 0.042", "1.00 | 2.71 | 0.627 | 0.000", "1.46 | 3.96 | 1.356 | 0.150", "1.92 | 5.19 | (2.364) | 0.615", "2.36 | 6.40 | (3.668) | 1.417", "2.81 | 7.62 | – | 2.622"]}, "host_crystal": {"primitive_cell_Å": ["5.1136 0.0000 -0.0068", "0.0000 5.1816 0.0000", "-0.8647 0.0000 5.2237"], "supercell_matrix": [[-1, 2, -1], [1, 2, 1], [2, -1, -1]], "nearest_image_Å": 12.4, "means_over_directions_in_r²SCAN": {"optical_permittivity": 4.55, "static_permittivity": 17.6, "mean_longitudinal_optical_phonon_meV": 83}, "masses_of_one_band_and_valley_in_HSE06": {"electron": {"density_of_states": 1.6, "harmonic_mean": 1.3}, "hole": {"density_of_states": 3.1, "harmonic_mean": 2.7}}}, "notes_on_the_results": {"notes_with_values_in_HSE06_unless_they_name_another_method": ["This B_i(-2) lies 0.24 eV above the lowest that was found at that charge, and so is metastable. The level between the two charges' lowest states is at 4.75 eV from the valence band's edge.", "B_i(-2) is never the lowest charge (a negative U), by at least 0.18 eV: -1 and -3 are equal at 4.93 eV from the valence band's edge."]}, "run_times": ["HSE06 relaxation and search for lower electronic states in our DFT code, 4 runs (145 atoms): 34 to 40 s each on one H200.", "HSE06 in our DFT code: both charges' relaxations, the points of both curves, and the searches for lower electronic states (145 atoms): 242 s on one H200.", "HSE06 relaxation of the perfect supercell, and band edges in the primitive cell, in our DFT code (144 atoms): 19 s on one H200.", "HSE06 electron–phonon couplings with the band edges in our DFT code (145 atoms): 155 s on one H200.", "DD-r²SCAN in our DFT code: both charges' relaxations, the points of both curves, and the searches for lower electronic states (145 atoms): 292 s on one H200.", "DD-r²SCAN relaxation of the perfect supercell, and band edges in the primitive cell, in our DFT code (144 atoms): 17 s on one H200.", "HISS in our DFT code: both charges' relaxations, the points of both curves, and the searches for lower electronic states (145 atoms): 330 s on one H200.", "HISS relaxation of the perfect supercell, and band edges in the primitive cell, in our DFT code (144 atoms): 49 s on one H200.", "r²SCAN in our DFT code: both charges' relaxations, the points of both curves, and the searches for lower electronic states (145 atoms): 975 s on 32 vCPUs (AMD EPYC).", "r²SCAN relaxation of the perfect supercell, and band edges in the primitive cell, in our DFT code (144 atoms): 20 s on 32 vCPUs (AMD EPYC)."]}